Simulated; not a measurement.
{"formula": "ZrTi5", "space_group": "C2/c", "property": "relaxed structure and formation energy", "method": {"name": "r²SCAN", "program": "dft", "known_error": "On alloys and other crystals with few anions or none in our tests, it missed measured formation enthalpies by 0.05 eV per atom and volumes by 1.5% on average. Its competing phases and elements may have used any of our builds. Put on one zero, their energies agreed within 0.13 meV per atom in nine of ten, but about one magnetic run in fifty ended in another state."}, "notes": ["A learned potential took the relaxation's first steps, and DFT finished it. No distortion of lower symmetry was looked for, except any that an order of spins or orbitals brings, so the crystal may be unstable against one.", "The hull is built from a list of measured and predicted phases of these elements, in the same method. Most of those were relaxed by a learned potential and then loosely by DFT, which in a few left the potential's cell as it was.", "In our tests the cohesive energies of 22 transition metals missed by 0.4 eV per atom on average, and a compound carries its elements' errors in proportion.", "The states at the Fermi level are averaged over about 0.1 eV.", "A label such as Ti1 counts that element's sites, in the structure's order.", "The formation energy is relative to ω-Zr (lower in r²SCAN than its usual form) and ω-Ti (lower in r²SCAN than its usual form).", "Our list of phases has no other structure of this formula, so none was compared."], "caution": "Some of these results are doubtful; see the notes after them.", "structure": {"cell": {"a": 7.397, "b": 8.142, "c": 7.373, "beta": 100.89}, "sites": [["Zr", "4e", 0, 0.0836, 0.25], ["Ti", "4e", 0, 0.423, 0.25], ["Ti", "8f", 0.1244, 0.2522, 0.6261], ["Ti", "8f", 0.2391, 0.4136, 1.0018]], "relaxed_in": "r²SCAN", "before_relaxation": {"source": "a calculated one from the Open Quantum Materials Database", "space_group": "C2/c", "cell": {"a": 7.276, "b": 8.117, "c": 7.366, "beta": 102.7}, "sites": [["Zr", "4e", 0, 0.0835, 0.25], ["Ti", "4e", 0, 0.4238, 0.25], ["Ti", "8f", 0.1224, 0.2549, 0.6257], ["Ti", "8f", 0.2387, 0.4131, 0.9998]]}}, "values": {"formation_energy_eV_per_atom": 0.028, "energy_above_hull_meV_per_atom": 28, "cohesive_energy_eV_per_atom": 4.82, "band_gap_eV": 0.0, "states_at_fermi_level_per_eV_per_atom": 0.77, "unenhanced_sommerfeld_coefficient_mJ_per_K2_per_mol_of_atoms": 1.81, "density_g_per_cm3": 5.03, "volume_Å3_per_atom": 18.17, "magnetic_order": "ferrimagnetic", "kind_of_order_is_decided_in_this_method": false, "net_moment_μB_per_formula_unit": 0.42, "dimensions_of_bonding": 3, "is_polar": false, "nearest_neighbours_Å": {"Ti–Ti": 2.67, "Zr–Ti": 2.76}, "neighbours": {"Zr": "11 Ti at 2.76 to 3.08 Å", "Ti1": "10 Ti at 2.67 to 3.10 Å and 1 Zr at 2.76 Å", "Ti2": "11 Ti at 2.83 to 3.14 Å and 3 Zr (1 at 3.06, 1 at 3.07 and 1 at 3.08 Å)", "Ti3": "9 Ti at 2.67 to 3.14 Å and 2 Zr at 2.77 and 2.92 Å"}, "shortest_distances_of_other_pairs_Å": {"Zr–Zr": 3.93}, "lowest_mixture_of_other_formulas": [{"formula": "Ti", "share_of_atoms": 0.833}, {"formula": "Zr", "share_of_atoms": 0.167}], "energy_above_that_mixture_meV_per_atom": 28}, "notes_on_the_results": {"notes": ["The relaxed crystal is itself among the listed phases, one from OQMD.", "The magnetic order is undecided, since the lowest states are too close to rank with confidence. DFT often gives a metal weak moments that the real one lacks, so this one's may not be real."]}, "run_times": {"relaxation_and_ground_state": ["The learned potential PET-MAD, first guess at the structure, which DFT may not use (12 atoms): 18 s on 4 vCPUs (Intel Xeon).", "r²SCAN single point, 2 runs (12 atoms, 45 k-points, spin-polarised): 46 to 58 s each on 4 vCPUs (AMD EPYC).", "r²SCAN single point, 2 runs (spin-polarised, light settings): 70 s (12 atoms, 192 k-points) and 2.4 min (24 atoms, 90 k-points) on 16 vCPUs (AMD EPYC).", "r²SCAN relaxation, 4 runs (12 atoms, 192 k-points): from 15 s (5 steps) to 48 s (spin-polarised, 6 steps) on 16 vCPUs (AMD EPYC), summing to 1.9 min.", "r²SCAN single point, 2 runs (12 atoms, light settings): 16 s (192 k-points) and 18 s (180 k-points) on 4 vCPUs (AMD EPYC).", "r²SCAN single point, 11 runs (12 atoms): from 13 s (192 k-points, spin-polarised, light settings) to 43 s (432 k-points, spin-polarised) on 16 vCPUs (AMD EPYC), summing to 4.0 min.", "r²SCAN single point with band energies (12 atoms, 432 k-points, bands at 297 k-points, spin-polarised): 51 s on 16 vCPUs (AMD EPYC).", "Together these used 2.9 vCPU-hours."]}}